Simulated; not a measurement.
{"formula": "La2SiCl2", "space_group": "P-3m1", "property": "Bader charges", "method": {"name": "r²SCAN+rVV10, with Bader's analysis of the density", "program": "our DFT code", "known_error": "In our tests on over 100 crystals, our DFT code's and VASP's mean charges of an element differed by 0.01 e in the median, and by about 0.3 e at most, in perchlorates, where our DFT code's match a calculation with all the electrons."}, "notes": ["A Bader charge is not an oxidation state: in a salt it's usually smaller, and in an alloy it also counts how the atoms share the space.", "Our own script averages the atoms' charges, and gives any maximum of the density on a bond between two like atoms of a non-metal or metalloid to those atoms."], "caution": "The crystal's structure or ground state is in some doubt; see the notes after the results.", "values": {"mean_charges_e": {"La": 1.73, "Si": -1.88, "Cl": -0.79}, "mean_basin_volumes_Å3": {"La": 23.3, "Si": 37.4, "Cl": 29.9}}, "structure": {"cell": {"a": 4.455, "c": 8.404}, "sites": [["La", "2d", "1/3", "2/3", 0.2016], ["Si", "1a", 0, 0, 0], ["Cl", "2d", "1/3", "2/3", 0.6279]], "relaxed_in": "r²SCAN+rVV10", "starting_structure": "a calculated one from the Alexandria database"}, "ground_state": {"method": "r²SCAN+rVV10", "program": "our DFT code", "energy_above_hull_meV_per_atom": 14, "magnetic_order": "none"}, "notes_on_the_results": {"notes": ["The remaining notes are on the crystal's structure and ground state.", "The crystal's strongest bonds, judged by their lengths, formed layers before its relaxation, and now form a three-dimensional network.", "At its size, the gap in r²SCAN+rVV10 is typically 20 to 40% too narrow, by our tests, and can be under half the real one."]}, "run_times": {"this_property": ["Our DFT code, r²SCAN+rVV10 single point with Bader charges (5 atoms, 375 k-points): 17 s on 4 vCPUs (Intel Xeon)."]}}